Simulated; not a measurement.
{"formula": "Fr2FeS2", "space_group": "Ibam", "property": "magnetic ground state among collinear orders", "method": {"name": "r²SCAN+rVV10", "program": "dft", "known_error": "On insulators without a U in our tests, it told rightly whether a magnet has a net moment or is an antiferromagnet in 124 of 135, missed measured ordered moments by 0.4 μB on average, and gave an order to 9 of 22 that really have none."}, "notes": ["The moments are spins alone, and a site's is that within a sphere whose radius is about 0.4 of its atom's shortest bond.", "The values with spin–orbit coupling rest on a further run, with no atom moved and the spins started along c. All the others leave it out.", "Nearly all the compounds of Fr from which the hull is built are copies of like elements' compounds, so a missing competing phase is likelier than usual.", "r²SCAN's large moments can open a gap in a chalcogenide or pnictide of Fe, Co or Ni that is really a metal, as FeSe is, though a real gap may also be over twice as wide.", "r²SCAN puts the magnetic metals Cr, Fe and Co too low in energy beside many of their compounds, so this crystal's energy above the hull may be too high."], "caution": "Some of these results are doubtful; see the notes after them.", "values": {"magnetic_order": "ferromagnetic", "kind_of_order_is_decided_in_this_method": false, "net_moment_μB_per_formula_unit": 4.0, "magnetisation_T": 0.29, "site_moments_μB": {"Fe": 3.33, "S": 0.13}, "with_spin_orbit": {"sizes_of_spin_moments_μB": {"Fe": 3.33}, "net_spin_moment_μB_per_formula_unit": 4.0}, "without_it_on_the_same_k_points": {"sizes_of_spin_moments_μB": {"Fe": 3.33}, "net_spin_moment_μB_per_formula_unit": 4.0}, "list_of_orders": [{"order": "spins opposed in none of the Fe–Fe pairs at 3.11 Å, none at 7.42 Å and all at 7.97 Å", "energy_meV_per_magnetic_atom": 0.0}, {"order": "parallel spins", "energy_meV_per_magnetic_atom": 0}, {"order": "spins opposed in none of the Fe–Fe pairs at 3.11 Å, all at 7.42 Å and half at 7.97 Å", "energy_meV_per_magnetic_atom": 0.7}, {"order": "spins opposed in half of the Fe–Fe pairs at 3.11 Å, none at 7.42 Å and half at 7.97 Å", "energy_meV_per_magnetic_atom": 171}, {"order": "spins opposed in all of the Fe–Fe pairs at 3.11 Å, none at 7.42 Å and none at 7.97 Å", "energy_meV_per_magnetic_atom": 209}]}, "structure": {"cell": {"a": 7.419, "b": 14.098, "c": 6.217}, "sites": [["Fr", "8j", 0.1659, 0.3476, 0], ["Fe", "4a", 0, 0, 0.25], ["S", "8j", 0.1682, 0.0896, 0]], "relaxed_in": "r²SCAN+rVV10", "starting_structure": "a guess, made by putting other elements into another crystal's structure, with its cell estimated from like compounds, by learned potentials and a fit to DFT's volumes"}, "ground_state": {"method": "r²SCAN+rVV10", "program": "dft", "energy_above_hull_meV_per_atom": 24}, "notes_on_the_results": {"notes": ["By their coarse meshes of k-points, the list's energies can be several meV off.", "The magnetic order is undecided, since the lowest states are too close to rank with confidence. One of them has opposed spins and no net moment, and the values are for another.", "This is the lowest state found from ten collinear starts. The list's distances and energies, per Fe, are from rougher runs with fewer k-points, on the structure relaxed from parallel spins. With the full k-points, and relaxed only where that promised a gain, the best other state lies within 0.1 meV per Fe of it. The gap depends on the order: in r²SCAN+rVV10 and on the same k-points, another state, with opposed spins and no net moment, has a gap that is 0.09 eV wider. In the rougher runs, an opposed order at +0.7 meV per Fe has a gap in r²SCAN+rVV10 that is 0.14 eV wider than parallel spins'. The list leaves out further states, from +172 up."]}}